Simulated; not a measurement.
{"formula": "CaU2O6", "space_group": "Immm", "property": "magnetic ground state among collinear orders", "method": {"name": "r²SCAN+U (U = 1 eV on uranium)", "program": "dft", "known_error": "On oxides and halides of Ce and uranium we have tested it on only two measured magnets, which are too few to give its error."}, "notes": ["The moments are spins alone, and a site's is that within a sphere whose radius is about 0.4 of its atom's shortest bond.", "The values with spin–orbit coupling rest on a further run, with no atom moved and the spins started along c. All the others leave it out. A small change in an actinide's spin doesn't show that the coupling matters little.", "The moments on uranium are the spins alone, without the orbital moment, which opposes the spin and is usually as large or larger. The real moments on uranium, and their order, may be quite different, or they may vanish.", "In our tests on UO₂, CeO₂ and CeF₃, the gap in r²SCAN+U was about 1 to 3 eV too narrow (against the measured gaps in Chen and Kaltsoyannis, J. Phys. Chem. C 126, 11426, 2022; Lukens et al., Chemical Science, 2023; and Itoh et al., Journal of Luminescence, 2009).", "With spin–orbit coupling a gap in r²SCAN+U is usually too narrow, so it needn't be nearer the real one than the gap without."], "caution": "Some of these results are doubtful; see the notes after them.", "values": {"magnetic_order": "antiferromagnetic", "kind_of_order_is_decided_in_this_method": true, "net_moment_μB_per_formula_unit": 0.0, "site_moments_μB": {"U": [0.89, -0.89]}, "with_spin_orbit": {"sizes_of_spin_moments_μB": {"U": 0.82}}, "without_it_on_the_same_k_points": {"sizes_of_spin_moments_μB": {"U": 0.89}}, "list_of_orders": [{"order": "the ground state's order (spins opposed in all of the U–U pairs at 3.62 Å, half at 3.79 Å, all at 4.03 Å and all at 5.34 Å)", "energy_meV_per_magnetic_atom": -7.4}, {"order": "spins opposed in all of the U–U pairs at 3.62 Å, half at 3.79 Å, all at 4.03 Å and none at 5.34 Å", "energy_meV_per_magnetic_atom": -7.0}, {"order": "spins opposed in none of the U–U pairs at 3.62 Å, half at 3.79 Å, all at 4.03 Å and all at 5.34 Å", "energy_meV_per_magnetic_atom": -5.6}, {"order": "spins opposed in none of the U–U pairs at 3.62 Å, half at 3.79 Å, all at 4.03 Å and none at 5.34 Å", "energy_meV_per_magnetic_atom": -5.2}, {"order": "parallel spins", "energy_meV_per_magnetic_atom": 0}]}, "structure": {"cell": {"a": 4.022, "b": 5.338, "c": 10.8}, "sites": [["Ca", "2a", 0, 0, 0], ["U", "4i", 0, 0, 0.3325], ["O", "4h", 0, 0.2335, 0.5], ["O", "8l", 0, 0.2589, 0.1771]], "relaxed_in": "r²SCAN+U (U = 1 eV on uranium)", "starting_structure": "a calculated one, made by putting other elements into a structure from the Materials Project or the Crystallography Open Database and relaxing it with the learned potential PET-OMat"}, "ground_state": {"method": "r²SCAN+U", "program": "dft", "energy_above_hull_meV_per_atom": 1}, "notes_on_the_results": {"notes": ["By their coarse meshes of k-points, the list's energies can be several meV off.", "Spins are opposed in all of the U–U pairs at 3.62 Å and in half at 3.79 Å.", "This is the lowest state found from 11 collinear starts. The list's distances and energies, per U, are from rougher runs with fewer k-points, on the structure relaxed from parallel spins. With the two compared states relaxed and with the full k-points, this state lies 7.4 meV per U below parallel spins. The list leaves out further states, from −1.1 up.", "The electrons with a U may settle in several states, and this is the lowest that a search found in this cell."]}}